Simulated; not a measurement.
{"formula": "YZr5N6", "space_group": "C2/m", "property": "electric field gradients and quadrupole couplings", "method": {"name": "r²SCAN", "program": "dft", "known_error": "In our tests on 74 crystals, 83 quadrupole couplings of various elements lay typically 10% from the measured ones, and within 25% four times in five, though small ones can be far off."}, "notes": ["The gradients are for atoms at rest. Vzz is the tensor's principal value of largest size. A coupling is the size of eQVzz/h, for the isotope's tabulated quadrupole moment Q (Stone, IAEA, INDC(NDS)-0833, 2021). A site's number counts its element's sites in the structure's order."], "caution": "Some of these results are doubtful; see the notes after them.", "structure": {"cell": {"a": 5.668, "b": 9.817, "c": 5.673, "beta": 109.48}, "sites": [["Y", "2a", 0, 0, 0], ["Zr", "2d", 0, 0.5, 0.5], ["Zr", "4g", 0, 0.3336, 0], ["Zr", "4h", 0, 0.1657, 0.5], ["N", "4i", 0.2557, 0, 0.7469], ["N", "8j", 0.2443, 0.3301, 0.7427]], "relaxed_in": "r²SCAN", "starting_structure": "a calculated one from the Alexandria database"}, "values": {"sites": {"Y": {"Vzz_1e21_V_per_m2": -0.69, "asymmetry": 0.36}, "Zr1": {"Vzz_1e21_V_per_m2": -3.7, "asymmetry": 0.22, "isotope": "91Zr", "quadrupole_coupling_size_MHz": 15.7, "highest_NQR_line_MHz": 4.68}, "Zr2": {"Vzz_1e21_V_per_m2": 0.56, "asymmetry": 0.87, "isotope": "91Zr", "quadrupole_coupling_size_MHz": 2.38, "highest_NQR_line_MHz": 0.644}, "Zr3": {"Vzz_1e21_V_per_m2": 1.84, "asymmetry": 0.07, "isotope": "91Zr", "quadrupole_coupling_size_MHz": 7.84, "highest_NQR_line_MHz": 2.35}, "N1": {"Vzz_1e21_V_per_m2": -0.76, "asymmetry": 0.0, "Vzz_axis": "along its bonds to Y and Zr", "isotope": "14N", "quadrupole_coupling_size_MHz": 0.378, "highest_NQR_line_MHz": 0.283}, "N2": {"Vzz_1e21_V_per_m2": -0.82, "asymmetry": 0.05, "Vzz_axis": "along its bonds to Y and Zr", "isotope": "14N", "quadrupole_coupling_size_MHz": 0.406, "highest_NQR_line_MHz": 0.309}}}, "ground_state": {"method": "r²SCAN", "program": "dft", "energy_above_hull_meV_per_atom": 22, "magnetic_order": "none"}, "notes_on_the_results": {"notes": ["By Löwdin's projections, N1's p orbital along the axis of Vzz holds 1.44 electrons, and the two across it 1.42 each on average; N2's p orbital along the axis of Vzz holds 1.44 electrons, and the two across it 1.41 each on average. These counts move charge from anions to cations, so they compare only between sites with like neighbours, and to about 0.03 electron. In our tests an imbalance of under 0.2 electron followed the gradient poorly.", "At Y, Zr1, Zr2 and Zr3, a coarser mesh of k-points may change the gradient by up to a quarter, or by 0.04 × 10²¹ V/m² where it is small.", "Where the asymmetry is near 1, Vzz's sign and axis say little."]}, "run_times": {"this_property": ["r²SCAN single point with electric field gradients, 2 runs (12 atoms): 9 s (576 k-points) and 16 s (11×11×11 k-mesh) on 16 vCPUs (AMD EPYC).", "r²SCAN single point (12 atoms, 576 k-points): 11 s on 16 vCPUs (AMD EPYC).", "Together these used 9.6 vCPU-minutes."]}}